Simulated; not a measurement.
{"formula": "Dy3Cu4Ge4", "space_group": "Immm", "property": "phonon-limited electrical resistivity", "method": {"name": "Harmonic phonons and their coupling to the electrons by linear response in r²SCAN, without spin–orbit coupling, and then the Boltzmann equation, whose result our own script scales to the converged plasma energy", "program": "our DFT code", "known_error": "In our tests it gave 0.35 to 1.6 times the measured resistivities of 37 compounds, and typically 0.85 times, but no crystal in those tests has 4f moments."}, "notes": ["The mesh of phonons stands for a supercell 13 Å wide. The electrons' smearing of 0.4 eV, with which the phonons were calculated, can hide a weak charge-density wave. For the sums over the Fermi surface, the phonons and their coupling were interpolated onto a much denser mesh.", "The resistivity that is given without an axis is the inverse of the conductivity's mean over directions, the mean free path is a mean too, and the plasma energy a root mean square.", "The 4f moments of Dy, which would scatter the carriers too, are left out.", "In our tests on 20 superconductors, λ in r²SCAN was typically 1.5 times the value inferred from experiment.", "The remaining notes are on the crystal's structure and ground state.", "Dy is calculated as trivalent, with its 4f electrons held in the core, so their moment and levels are left out. Its PAW file is pslibrary's, regenerated with an added f projector that was set by agreement with VASP."], "caution": "Some of these results are doubtful; see the notes after them.", "structure": {"cell": {"a": 4.172, "b": 6.606, "c": 13.844}, "sites": [["Dy", "2a", 0, 0, 0], ["Dy", "4j", 0.5, 0, 0.3692], ["Cu", "8l", 0, 0.3111, 0.3313], ["Ge", "4h", 0, 0.1909, 0.5], ["Ge", "4i", 0, 0, 0.2167]], "relaxed_in": "r²SCAN", "starting_structure": "a measured one from the Crystallography Open Database"}, "values": {"resistivity_300K_microohm_cm": 21, "resistivity_by_axis_300K_microohm_cm": {"a": 14, "b": 23, "c": 34}, "resistivity_rise_300K_percent_per_K": 0.36, "resistivity_77K_microohm_cm": 3.6, "resistivity_of_8nm_wire_along_best_of_three_axes_300K_microohm_cm": 31, "current_weighted_mean_free_path_300K_nm": 16, "drude_lifetime_300K_fs": 23, "electronic_thermal_conductivity_by_wiedemann_franz_300K_W_per_m_K": 35, "plasma_energy_eV": 3.2, "plasma_energy_by_axis_eV": {"a": 3.9, "b": 3.1, "c": 2.6}, "root_mean_square_fermi_speed_1e6_m_per_s": 0.63, "states_of_both_spins_at_fermi_level_per_eV_per_atom": 0.18, "electron_phonon_coupling_lambda": 0.18, "transport_electron_phonon_coupling": 0.18, "phonon_energy_below_which_half_of_the_transport_coupling_lies_meV": 14, "phonon_energy_below_which_half_of_the_resistivity_at_77K_lies_meV": 12}, "ground_state": {"method": "r²SCAN", "program": "our DFT code", "energy_above_hull_meV_per_atom": 0, "magnetic_order_without_4f_moments": "none"}, "notes_on_the_results": {"notes": ["The density of states is averaged over much less than 0.1 eV, and a mean over that range differs from it.", "In μΩ cm, the resistivity is 1207 times the transport coupling, λ_tr, over the square of the plasma energy in eV, times 0.97 for how fully 300 K excites the phonons, and times 1.03 for the rest: the current favours the states that scatter least, and the bands change within kT of the Fermi level. The rise with temperature and the value at 77 K are by Ziman's formula, which at 77 K lay 10 to 80% above the full Boltzmann equation in our tests.", "The wire is a square one along a, the best of three directions at right angles, whose walls scatter every electron diffusely. Wires in other directions may differ: in our two tests on cubic metals, they gave up to 7% more in NiAl, and about twice as much in ReO₃.", "The mean free path isn't scaled to the converged plasma energy, and its convergence with the mesh for the Fermi surface wasn't checked. With an eighth of the points on the mesh for the Fermi surface, the resistivity comes out within 1%, and the wire's differs by under 1%. The full mesh's density of states is within 3% of the converged one. The phonons' own mesh wasn't refined. The phonons were calculated directly at none of the wavevectors that would double the primitive cell, so an instability there could be missed."]}, "run_times": {"this_property": ["Our DFT code, r²SCAN single point, 2 runs (11 atoms): 8 s (48 k-points) and 34 s (480 k-points) on 4 vCPUs (Intel Xeon).", "Our DFT code, r²SCAN relaxation (11 atoms, 192 k-points, 4 steps): 10 s on 16 vCPUs (Intel Xeon).", "Our DFT code, r²SCAN DFPT electron–phonon coupling with its ground state, Boltzmann resistivity and Eliashberg equations (11 atoms, 243 k-points, 9-point q-mesh, 4,608-point fine k- and q-mesh): 78 min on 60 vCPUs (Intel Xeon).", "Together these used 78 vCPU-hours."]}}